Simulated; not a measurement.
{"formula": "LaZr9O20", "space_group": "P1", "property": "band gap", "method": {"name": "HSE06, without phonons or spin–orbit coupling", "program": "dft", "known_error": "We have no test on such magnets, and in our tests on 44 magnetic insulators of 3d metals HSE06 missed the measured gap by 0.7 eV on average."}, "notes": ["Whether the gap is direct is left open, since the calculated cell is nearly 5 copies of a smaller one, whose bands it folds together.", "The remaining notes are on the crystal's structure and ground state.", "r²SCAN can choose the wrong magnetic order, or give one to a crystal that really has none."], "caution": "The crystal's structure or ground state is in some doubt; see the notes after the results.", "values": {"band_gap_eV": 2.27, "gap_type": null, "least_direct_gap_eV": null, "sizes_of_the_largest_moments_within_atomic_spheres_μB": {"O": 0.68}}, "structure": {"cell": {"a": 6.369, "b": 7.333, "c": 8.425, "alpha": 75.19, "beta": 77.26, "gamma": 71.09}, "sites": [["La", "1a", -0.0005, -0.0017, 0.0002], ["Zr", "1a", 0.1982, 0.3097, 0.6034], ["Zr", "1a", 0.2042, 0.8151, 0.6034], ["Zr", "1a", 0.3876, 0.1026, 0.2209], ["Zr", "1a", 0.4182, 0.6161, 0.2086], ["Zr", "1a", 0.5881, 0.9139, 0.8062], ["Zr", "1a", 0.6098, 0.4273, 0.7934], ["Zr", "1a", 0.794, 0.7022, 0.4175], ["Zr", "1a", 0.804, 0.2099, 0.4014], ["Zr", "1a", 0.9769, 0.5021, 0.0102], ["O", "1a", 0.0221, 0.2074, 0.1708], ["O", "1a", 0.133, 0.5645, 0.4226], ["O", "1a", 0.1518, 0.6472, 0.0929], ["O", "1a", 0.1806, 0.1349, 0.4433], ["O", "1a", 0.2421, 0.9838, 0.7498], ["O", "1a", 0.3171, 0.5166, 0.6894], ["O", "1a", 0.3432, 0.3542, 0.0059], ["O", "1a", 0.3996, 0.9186, 0.052], ["O", "1a", 0.4083, 0.7928, 0.3716], ["O", "1a", 0.5124, 0.3152, 0.283], ["O", "1a", 0.5332, 0.1593, 0.6024], ["O", "1a", 0.5982, 0.7265, 0.6439], ["O", "1a", 0.6222, 0.5825, 0.9652], ["O", "1a", 0.6679, 0.1326, 0.8807], ["O", "1a", 0.7227, 0.9593, 0.2451], ["O", "1a", 0.7698, 0.547, 0.2409], ["O", "1a", 0.8138, 0.3868, 0.5571], ["O", "1a", 0.9165, 0.9131, 0.5008], ["O", "1a", 0.9274, 0.7721, 0.8309], ["O", "1a", 0.9814, 0.3438, 0.8278]], "relaxed_in": "r²SCAN", "starting_structure": "a calculated one from the Alexandria database"}, "ground_state": {"method": "r²SCAN", "program": "dft", "energy_above_hull_meV_per_atom": 80, "band_gap_eV": 1.09, "magnetic_order": "ferromagnetic", "kind_of_order_is_decided_in_this_method": false}, "notes_on_the_results": {"notes": ["The remaining notes are on the crystal's structure and ground state.", "Learned potentials relaxed some other structures of this formula and put them higher, and DFT didn't calculate them, so one may still be lower.", "The magnetic order is undecided, since the lowest states are too close to rank with confidence.", "The gap depends on the order: in r²SCAN and on the same k-points, another state, with opposed spins and no net moment, has a gap that is 0.07 eV wider."]}, "run_times": {"this_property": ["HSE06 single point with band energies (30 atoms, 24 k-points, bands at 7 k-points, spin-polarised): 3.8 min on 16 vCPUs (AMD EPYC)."]}}